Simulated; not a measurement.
{"what": "The passage of one Co atom through monolayer 1H-TaS₂ with no defect.", "series": ["Metals through monolayer 1H-TaS₂ with no defect (the metal changes)", "Co through openings in monolayer 1H-TaS₂ (the opening changes)", "Co through sheets with no defect (the sheet changes)"], "method": "Plane-wave PAW DFT in our DFT code, with a smooth cutoff about 510 eV, Gaussian smearing of 0.1 eV, a dipole correction and a search for lower electronic states at each minimum and top. Structures, and every value that names no other method, are from rev-vdW-DF2 on a shifted 2×2 k-mesh, at its own lattice constant. The values of r²SCAN+rVV10, RPBE are single points at those structures, and not their own minima or saddles. RPBE has no dispersion. In our tests r²SCAN+rVV10 made cells of this sheet magnetic with no guest, which is probably false and makes that method's values noisy. Each value under energies includes the change that rev-vdW-DF2 gave on a shifted 4×4 k-mesh. The periodic cell is neutral, with one guest, and the sheet free-standing, with no substrate, metal film or field. Energies are static, with no zero-point or thermal terms, and with collinear spin and no spin–orbit coupling.", "search": "The learned potential PET-MAD-S 1.6 proposed the structures: it dropped the atom on up to ten spots of each face (or of one, where they're alike) and put it at 16 random places in the sheet, all within 2.5 Å of the cell's middle, and relaxed 15 ways through, of which 2 had their minima relaxed in DFT. The minima and tops given here were then relaxed in rev-vdW-DF2, with every atom free and the cell fixed, the tops by a climbing elastic band. The atom was also dropped on any of the usual sites that those lacked in rev-vdW-DF2 itself. The path is the lowest over all those hops, which may be joined through copies by symmetry. Hops that looked far lower than the highest weren't climbed. No path was tried on which the atom stays behind in place of one of the sheet's, so a lower route may exist.", "lab_check": "The barriers are unchecked, as we found no measured one for a metal's passage through a known opening. Against related measurements, mostly on supported sheets or bulk crystals, r²SCAN+rVV10 missed two of our marks. Taking a top under the free atom's energy plus 0.3 eV as passable, it gave 4 of 5 reported outcomes (3 of them inferred with DFT's help), but not the only one that was blocked, Au at bilayer silica. For K on graphene it gave a binding 46% (0.46 eV) stronger, and a height just over 7% lower, than those on graphite, against marks of 25% and 7%. It met our marks on 6 bond lengths in graphene's holes (1.2% off on average; 4 are EXAFS fits of N-doped carbon powders) and on adatoms' sites and magnetism (5 of 6 right, but not Co's site).", "known_errors": "The search can miss a lower path or minimum. A second one, with other random starts and twice the effort, moved 5 of 58 random cases' barriers by over 0.1 eV: one down by 0.4 eV (53%), and four up by 8 to 14%. Another learned potential led DFT to a barrier over 0.1 eV lower in 2 of 27 (by 4 to 5%), and to such a deeper minimum in 1 of 28 (by 7% of its binding). Cells about twice as large moved 10 barriers by 0.05 eV on average (1.5% of their mean, but 45% of the smallest), and their binding energies by up to 7%, though the cases that depend most on the k-mesh weren't among them. In 4 cases VASP, on the same structures, differed by up to 0.02 eV in the barrier (at most 8%) and up to 0.13 eV in the binding energy (29% of that one).", "definitions": "A minimum counts if the guest has pulled none of the sheet's atoms from its place, or else only where no other was found. A landing is the lowest such one that an atom dropped from that side relaxed into, which can lie within the sheet, or at which the proposed paths stopped at over 2.1 Å from the middle on that side, if the way from there has the same top. A barrier is the path's top over that landing, so it leaves out the energy to get away again afterwards. The binding energy is the free atom's and the empty sheet's, less that of the deepest minimum that counts, which needn't lie on the path. A height is over the sheet's middle plane, as that lies about the atom. The solid metal is hcp Co.", "empty_sheet": {"cell": "Ta16S32", "unstrained_lattice_constant_A": 3.325, "faces_are_alike": true, "widest_straight_channel_radius_to_the_nuclei_A": 1.92, "cell_moment_muB": {"rev-vdW-DF2": 0.0, "r²SCAN+rVV10": 0.02, "RPBE": 0.05}, "work_function_of_the_upper_face_eV": 6.12}, "free_atom_moment_muB": {"rev-vdW-DF2": 3.0, "r²SCAN+rVV10": 3.0, "RPBE": 3.0}, "outcome": "In rev-vdW-DF2 the cell's moment is 2 μB at the upper landing and 1 at the top, so the barrier assumes that the spin changes freely on the way.", "energies": {"barrier_from_above_eV": {"rev-vdW-DF2": 2.15, "r²SCAN+rVV10": 2.46, "RPBE": 2.38}, "binding_energy_eV": {"rev-vdW-DF2": 4.4, "r²SCAN+rVV10": 3.8, "RPBE": 3.48}, "top_over_the_free_atom_eV": {"rev-vdW-DF2": -2.25, "r²SCAN+rVV10": -1.34, "RPBE": -1.11}, "deepest_minimum_over_the_solid_metal_eV": {"rev-vdW-DF2": 0.77}, "top_over_the_solid_metal_eV": {"rev-vdW-DF2": 2.92}}, "agreement": {"barrier_from_above": "The 3 functionals span 0.31 eV (14% of rev-vdW-DF2's value), and agree on the sign.", "binding_energy": "The 3 functionals span 0.92 eV (21% of rev-vdW-DF2's value), and agree on the sign.", "top_over_the_free_atom": "The 3 functionals span 1.14 eV (51% of rev-vdW-DF2's value), and agree on the sign."}, "rates": {"about": "log₁₀ of the passages a second of an atom at the upper landing, by Arrhenius's law with an assumed, and not calculated, attempt frequency of 10¹³ per second. It leaves out getting away on the far side, and the atom's leaving by easier ways.", "at_100_C": {"rev-vdW-DF2": -16.0, "r²SCAN+rVV10": -20.2, "RPBE": -19.1, "spread_in_decades": 4.2}, "at_400_C": {"rev-vdW-DF2": -3.1, "r²SCAN+rVV10": -5.4, "RPBE": -4.8, "spread_in_decades": 2.3}}, "landing_from_above": {"height_A": 1.66, "nearest_neighbours_A": {"S": [2.11, 2.12, 2.12], "Ta": [2.59, 2.59, 2.61]}, "guest_hirshfeld_moment_muB": 0.87, "guest_bader_charge_e": 0.15, "largest_move_of_a_sheet_atom_A": 0.25, "cell_moment_muB": {"rev-vdW-DF2": 2.39, "r²SCAN+rVV10": 3.35, "RPBE": 3.17}, "work_function_of_the_upper_face_eV": 5.89}, "top_of_the_path": {"height_A": -0.09, "nearest_neighbours_A": {"S": [2.29, 2.29, 2.31, 2.31, 2.44], "Ta": [2.32, 2.39, 2.39]}, "guest_hirshfeld_moment_muB": 0.41, "guest_bader_charge_e": 0.23, "largest_move_of_a_sheet_atom_A": 0.57, "cell_moment_muB": {"rev-vdW-DF2": 0.62, "r²SCAN+rVV10": 1.05, "RPBE": 0.6}, "work_function_of_the_upper_face_eV": 5.93, "energy_of_bending_the_sheet_alone_eV": 3.01}, "path": {"about": "From above to below, in rev-vdW-DF2, without the finer mesh. Energies count from the landing from above, and the images' include the smearing's entropy.", "steps": [{"minimum_eV": 0.0, "height_A": 1.66, "nearest_neighbours_A": {"S": [2.11, 2.12, 2.12], "Ta": [2.59, 2.59, 2.61]}}, {"hop": "climbed", "top_eV": 2.18, "images_height_A": [1.66, 1.54, 0.86, 0.36, 0.09, 0.0], "images_eV": [0.0, 0.63, 1.64, 2.04, 2.18, 2.02], "images_cell_moment_muB": [2.4, 1.6, 0.7, 0.0, 0.6, 2.7]}, {"minimum_eV": 2.02, "height_A": 0.0, "nearest_neighbours_A": {"Ta": [2.33, 2.33, 2.33], "S": [2.4, 2.4, 2.41, 2.41, 2.41, 2.41]}}, {"hop": "climbed", "top_eV": 2.18, "images_height_A": [0.0, -0.09, -0.35, -0.79, -1.5, -1.66], "images_eV": [2.02, 2.18, 2.06, 1.73, 0.74, 0.01], "images_cell_moment_muB": [2.7, 0.6, 0.0, 0.0, 1.8, 2.4]}, {"minimum_eV": 0.0, "height_A": -1.66, "nearest_neighbours_A": {"S": [2.11, 2.12, 2.12], "Ta": [2.59, 2.59, 2.61]}}]}, "structures": {"about": "Cartesian positions in Å, from rev-vdW-DF2, of the guest and of 24 of the sheet's atoms about its way.", "cell": [[13.302, 0.0, 0.0], [-6.651, 11.52, 0.0], [0.0, 0.0, 17.0]], "empty": ["Ta 0.00 1.92 0.00", "S 1.66 0.96 1.57", "S 1.66 0.96 -1.57", "Ta -1.66 4.79 0.00", "S 0.00 3.84 1.57", "S 0.00 3.84 -1.57", "Ta 1.66 -0.96 0.00", "S 3.32 -1.92 1.56", "S 3.32 -1.92 -1.56", "Ta 3.31 1.92 0.00", "Ta 1.65 4.79 0.00", "S 3.32 3.84 1.56", "S 3.32 3.84 -1.56", "S -3.33 -1.92 1.57", "S -3.33 -1.92 -1.57", "Ta -3.33 1.92 0.00", "S -1.66 0.96 1.57", "S -1.66 0.96 -1.57", "S -3.32 3.84 1.57", "S -3.32 3.84 -1.57", "Ta -0.01 -3.83 0.00", "Ta -1.67 -0.96 0.00", "S 0.00 -1.92 1.57", "S 0.00 -1.92 -1.57"], "landing_from_above": ["Co 0.01 0.01 1.73", "Ta -0.01 1.99 0.06", "S 1.84 1.06 1.71", "S 1.63 0.94 -1.49", "Ta -1.66 4.80 -0.01", "S 0.00 3.88 1.59", "S 0.00 3.83 -1.58", "Ta 1.72 -1.00 0.06", "S 3.36 -1.94 1.59", "S 3.32 -1.92 -1.58", "Ta 3.33 1.92 -0.01", "Ta 1.64 4.79 -0.01", "S 3.36 3.87 1.52", "S 3.31 3.83 -1.59", "S -3.36 -1.94 1.60", "S -3.32 -1.92 -1.57", "Ta -3.33 1.92 -0.02", "S -1.83 1.05 1.71", "S -1.63 0.94 -1.49", "S -3.35 3.87 1.53", "S -3.31 3.83 -1.59", "Ta 0.00 -3.84 -0.02", "Ta -1.73 -1.00 0.06", "S -0.01 -2.11 1.71", "S 0.00 -1.89 -1.49"], "top_of_the_path": ["Co 0.00 0.17 -0.10", "Ta 0.00 2.49 -0.07", "S 1.55 0.89 1.44", "S 1.61 0.92 -1.55", "Ta -1.74 4.88 -0.01", "S 0.00 4.03 1.67", "S 0.00 4.08 -1.74", "Ta 1.96 -1.20 0.02", "S 3.45 -2.01 1.66", "S 3.44 -2.00 -1.62", "Ta 3.29 1.95 -0.02", "Ta 1.74 4.88 -0.01", "S 3.30 3.82 1.57", "S 3.32 3.84 -1.59", "S -3.45 -2.00 1.66", "S -3.44 -2.00 -1.62", "Ta -3.30 1.95 -0.03", "S -1.55 0.89 1.44", "S -1.61 0.92 -1.55", "S -3.30 3.82 1.57", "S -3.32 3.84 -1.59", "Ta 0.00 -3.84 0.05", "Ta -1.95 -1.20 0.02", "S 0.00 -1.94 1.56", "S 0.00 -1.83 -1.50"]}, "run_times": ["relaxation with rev-vdW-DF2 in our DFT code (3 atoms): 9 s on 8 vCPUs (AMD EPYC).", "starting structures, relaxed by the learned potential PET-MAD-S 1.6 (48 atoms): 29 s on 4 vCPUs (AMD EPYC).", "rev-vdW-DF2 relaxations in our DFT code, with searches for lower electronic states, 13 runs (48 to 49 atoms): 63 to 474 s each on 16 vCPUs (AMD EPYC).", "a search for resting places and paths, by the learned potential PET-MAD-S 1.6 (49 atoms): 468 s on 8 vCPUs (Intel Xeon).", "rev-vdW-DF2 climbing elastic band in our DFT code, with a search for lower electronic states at its top, 5 runs (49 atoms): 923 to 1,895 s each on 16 vCPUs (AMD EPYC).", "single points in our DFT code, with searches for lower electronic states, by rev-vdW-DF2, r²SCAN+rVV10, RPBE, 4 runs (1 to 49 atoms): 361 to 2,908 s each on 16 vCPUs (AMD EPYC).", "single points in our DFT code, with searches for lower electronic states, by rev-vdW-DF2 (48 atoms): 142 s on 16 vCPUs (Intel Xeon).", "rev-vdW-DF2 relaxation of the solid metal in our DFT code (2 atoms): 12 s on 8 vCPUs (AMD EPYC)."]}